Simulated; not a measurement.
{"formula": "Nb3O", "space_group": "R-3c", "property": "plasma frequency and Fermi velocity", "method": {"name": "r²SCAN", "program": "The DFT code and BoltzTraP2 26.3.1", "known_error": "In our tests on 28 metals, its plasma frequencies missed the measured ones by 13% in the median and were mostly too high, most of all in the magnets Fe and FeSn, at 1.7 and 2.6 times the measured."}, "notes": ["BoltzTraP2 interpolated the bands from 4237 irreducible k-points. The sums over the Fermi surface are at 300 K, without spin–orbit coupling. The plasma frequency is Drude's, unscreened. All electrons are taken to have one mean free path λ, which isn't calculated. Correlations that make electrons heavier are left out."], "structure": {"cell": {"a": 5.242, "c": 15.012}, "sites": [["Nb", "18e", 0.3253, 0, 0.25], ["O", "6b", 0, 0, 0]], "relaxed_in": "r²SCAN", "starting_structure": "a calculated one from the Alexandria database"}, "values": {"plasma_frequency_eV": 3.45, "rms_fermi_velocity_1e5_m_per_s": 3.3, "resistivity_times_mean_free_path_1e-16_ohm_m2": 14.5, "lowest_plasma_frequency_eV": 2.95, "highest_plasma_frequency_eV": 3.67, "resistivity_times_mean_free_path_along_best_axis_1e-16_ohm_m2": 12.9, "resistivity_times_mean_free_path_along_worst_axis_1e-16_ohm_m2": 19.2}, "ground_state": {"method": "r²SCAN", "program": "dft", "energy_above_hull_meV_per_atom": 142, "magnetic_order": "none"}, "notes_on_the_results": {"notes": ["The plasma frequency is 3.67 eV in the ab plane and 2.95 along c, with a root mean square of 3.45. On their own k-mesh, these sums have 0.62 states per eV and atom at the Fermi level.", "The resistivity times λ is 12.9 × 10⁻¹⁶ Ω m² in the ab plane and 19.2 along c, with a harmonic mean of 14.5."]}, "run_times": {"this_property": ["r²SCAN single point with band energies (8 atoms, 432 k-points, bands at 72 k-points): 12 s on 4 vCPUs (AMD EPYC).", "r²SCAN single point with band energies, 9 runs (8 atoms, 432 k-points): from 8 s (bands at 198 k-points) to 28 s (bands at 2,119 k-points) on 16 vCPUs (AMD EPYC), summing to 2.2 min.", "BoltzTraP2, band interpolation and Boltzmann transport, 4 runs (8 atoms, 7 bands): from 3 s (72 irreducible k-points) to 11 s (1,469 irreducible k-points) on 4 vCPUs (AMD EPYC), summing to 22 s.", "BoltzTraP2, band interpolation and Boltzmann transport (8 atoms, 7 bands, 4,237 irreducible k-points): 70 s on 32 vCPUs (AMD EPYC).", "Together these used 76 vCPU-minutes."]}}